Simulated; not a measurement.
{"material": "amorphous Ta₂₆Si₁₁Nb₁₀Te₅₃ oxide", "family": "optical oxide films and glasses", "design": {"base": "Te", "second": "Si", "second_percent": 11, "third": "Nb", "third_percent": 10, "fourth": "Ta", "fourth_percent": 26}, "nominal_atomic_percent": {"Nb": 3.14, "O": 68.55, "Si": 3.46, "Ta": 8.18, "Te": 16.67}, "method": "One cell of this glass, which learned potentials quenched from the melt and DFT then relaxed. One cell's values scatter about the glass's. Springs kept the hot anions from pairing. So fast a quench leaves more disorder than a real glass has, and the composition may really crystallise or unmix. VASP then calculated the cells in r²SCAN+rVV10 at one k-point, without spin. A cell counts as relaxed if no force is over 0.15 eV/Å. A learned potential proposes how the ions follow a strain or a field, and directions in which it slides are pinned. That can leave one cell's modulus a fifth too high. The moduli are Voigt's averages, an upper bound. Neighbours are counted within 1.32 times the cation's usual distance to its three nearest anions, and their means are over the cations. The mean bond length averages each kind of bond's median. The formation energy is from the elements' crystals and molecules, whose runs had their own cutoff and k-meshes, with no correction. The electrons' responses are plain r²SCAN's. The spectrum is of independent electrons on a finer mesh, with the empty bands raised by HSE06's shift. Tauc's line is fitted where α is 30,000 to 200,000 per cm, and no gap is given where it ends well below the cells' lowest transitions. The index is at 633 nm, from ε∞ in a finite field, with that spectrum's dispersion.", "check_against_measurements": {"summary": "Against measurements on dense films and bulk glasses of oxides and oxynitrides, this method's mean error, and its root-mean-square error in a change, were: density 1% low and 5% (45 cases); Young's modulus 18% low and 21% (29 cases); index 1% high and 3% (34 cases); dielectric constant κ 3% low and 37% (76 cases); Tauc gap 13% low and 23% (31 cases, and 1 with no value). Over amorphous materials of all sorts, they were 1% high and 2% for 50 bond lengths, and 1% high and 13% for 53 coordination numbers. No formation energy or thermal conductivity was compared.", "properties": {"density": {"bar": "met", "least_change_taken_as_resolved": "12%"}, "Young's modulus": {"bar": "missed, with an error in a change of 21% (23% among films), against a bar of 11% and 64% for predicting no change", "least_change_taken_as_resolved": "26%"}, "refractive index": {"bar": "missed, with an error in a change of 4.1% among films, against a bar of 3.5% and 19% for predicting no change", "least_change_taken_as_resolved": "7%"}, "dielectric constant κ": {"bar": "missed, with an error in a change of 37% (45% among films), against a bar of 15% and 90% for predicting no change", "least_change_taken_as_resolved": "57%"}, "Tauc gap": {"bar": "missed, with an error in a change of 23%, against a bar of 9% and 39% for predicting no change", "least_change_taken_as_resolved": "26%"}, "mean bond length": {"bar": "missed, with an error in a change of 2.7% among films, against a bar of 2% and 22% for predicting no change", "least_change_taken_as_resolved": "4%"}, "mean coordination number": {"bar": "missed, with an error in a change of 13% (15% among films), against a bar of 10% and 69% for predicting no change", "least_change_taken_as_resolved": "17%"}}}, "atoms_in_the_cell": {"Nb": 3, "O": 70, "Si": 3, "Ta": 9, "Te": 17}, "density_g_per_cm3": 5.931, "youngs_modulus_gpa": 76.136, "mean_coordination": 4.75, "mean_bond_length_angstrom": 1.937, "formation_energy_ev_per_atom": -2.039, "static_dielectric_constant": 23.003, "refractive_index": 2.152, "tauc_gap_ev": 3.752, "bulk_modulus_gpa": 41.818, "shear_modulus_gpa": 31.814, "electronic_dielectric_constant": 4.39, "hse06_gap_between_levels_at_gamma_ev": 3.682, "failures": [], "structure_from_the_learned_potential": {"cubic_cell_side_angstrom": 11.352, "positions_angstrom": {"Nb": [[2.801, 3.689, 9.433], [9.492, 3.936, 5.542], [3.912, 7.084, 7.997]], "O": [[1.37, 3.66, 2.117], [3.091, 9.805, 2.57], [4.913, 3.558, 9.409], [9.759, 2.569, 9.199], [5.075, 9.132, 0.669], [1.261, 1.568, 3.83], [3.563, 2.969, 7.414], [7.016, 10.227, 6.903], [6.939, 8.866, 2.256], [8.964, 10.717, 2.721], [9.858, 0.459, 4.991], [7.407, 7.015, 7.028], [7.034, 6.85, 0.319], [8.958, 6.846, 2.659], [8.487, 2.851, 4.307], [2.603, 1.711, 9.68], [0.001, 9.596, 6.303], [11.124, 6.955, 8.266], [3.979, 4.757, 2.245], [10.116, 0.356, 7.64], [2.297, 7.261, 6.794], [4.97, 8.337, 7.093], [6.696, 0.149, 11.099], [7.591, 1.824, 2.054], [5.179, 0.84, 8.342], [3.013, 1.1, 1.453], [10.337, 1.911, 2.441], [11.302, 6.907, 5.534], [5.349, 11.326, 2.178], [10.249, 5.071, 9.966], [9.649, 5.114, 7.103], [10.799, 8.728, 3.566], [9.177, 7.642, 9.775], [1.307, 10.53, 4.412], [8.893, 2.592, 6.78], [2.806, 4.079, 11.189], [5.579, 4.555, 4.357], [2.784, 5.41, 8.658], [7.703, 1.132, 8.545], [9.051, 4.778, 0.931], [8.36, 5.423, 4.868], [4.521, 7.311, 2.836], [1.445, 0.071, 7.842], [9.182, 0.75, 0.175], [2.036, 6.212, 3.043], [4.99, 2.036, 5.608], [0.462, 8.299, 10.643], [0.586, 11.267, 1.634], [2.996, 8.134, 9.282], [3.676, 0.794, 4.023], [7.669, 5.455, 9.195], [9.029, 8.794, 0.972], [0.314, 0.46, 10.238], [5.422, 9.472, 4.457], [2.821, 6.752, 0.245], [8.551, 10.177, 9.412], [4.741, 5.607, 6.954], [11.168, 2.91, 11.312], [5.248, 6.774, 9.517], [8.085, 8.795, 4.659], [11.293, 3.426, 5.317], [0.854, 3.617, 8.949], [6.043, 6.947, 4.985], [0.413, 5.599, 0.826], [10.163, 4.542, 3.431], [9.255, 8.43, 7.428], [2.55, 10.516, 10.125], [6.922, 0.593, 4.304], [2.786, 3.726, 4.689], [5.402, 2.209, 0.562]], "Si": [[1.758, 0.354, 9.407], [10.876, 3.558, 9.837], [9.179, 1.629, 8.024]], "Ta": [[8.729, 0.997, 3.631], [0.227, 3.077, 3.345], [4.87, 9.078, 2.589], [6.495, 8.683, 5.766], [2.281, 5.363, 1.337], [10.927, 1.106, 0.491], [2.056, 0.061, 2.835], [8.928, 6.588, 8.086], [8.976, 8.812, 2.976]], "Te": [[8.39, 5.059, 2.822], [0.834, 6.03, 7.029], [3.028, 2.129, 5.598], [7.179, 8.822, 0.316], [5.457, 1.537, 3.526], [2.265, 8.645, 10.981], [10.13, 9.168, 8.951], [10.145, 6.226, 0.188], [6.754, 10.781, 8.698], [5.441, 2.633, 7.781], [6.251, 5.541, 10.45], [6.395, 5.336, 5.951], [0.869, 8.554, 4.814], [3.85, 5.664, 3.904], [4.52, 0.507, 0.414], [0.173, 0.185, 6.24], [7.418, 1.851, 0.188]]}}, "structure_relaxed_by_dft": {"cubic_cell_side_angstrom": 11.392, "positions_angstrom": {"Nb": [[2.814, 3.677, 9.469], [9.504, 3.95, 5.541], [3.929, 7.088, 8.033]], "O": [[1.365, 3.669, 2.121], [3.097, 9.842, 2.602], [4.935, 3.522, 9.448], [9.801, 2.587, 9.215], [5.086, 9.152, 0.704], [1.269, 1.587, 3.824], [3.601, 2.948, 7.432], [7.048, 10.266, 6.941], [6.949, 8.896, 2.279], [8.992, 10.744, 2.74], [9.899, 0.48, 5.001], [7.462, 7.076, 7.029], [7.01, 6.884, 0.337], [8.962, 6.879, 2.717], [8.503, 2.84, 4.322], [2.622, 1.696, 9.695], [0.013, 9.651, 6.317], [11.176, 6.942, 8.274], [3.983, 4.781, 2.267], [10.153, 0.372, 7.645], [2.316, 7.262, 6.834], [4.999, 8.356, 7.138], [6.724, 0.151, 11.134], [7.64, 1.813, 2.049], [5.226, 0.831, 8.357], [3.03, 1.09, 1.453], [10.37, 1.905, 2.445], [11.359, 6.957, 5.568], [5.361, 11.358, 2.19], [10.297, 5.088, 10.006], [9.66, 5.152, 7.085], [10.83, 8.76, 3.597], [9.24, 7.68, 9.795], [1.301, 10.578, 4.421], [8.917, 2.621, 6.803], [2.827, 4.088, 11.225], [5.581, 4.61, 4.367], [2.81, 5.393, 8.67], [7.755, 1.116, 8.584], [9.093, 4.873, 0.917], [8.364, 5.414, 4.84], [4.523, 7.337, 2.895], [1.419, 0.08, 7.862], [9.206, 0.747, 0.164], [2.028, 6.218, 3.041], [5.014, 2.048, 5.6], [0.476, 8.308, 10.688], [0.595, 11.316, 1.643], [2.998, 8.122, 9.334], [3.697, 0.804, 4.028], [7.718, 5.549, 9.239], [9.023, 8.806, 0.989], [0.321, 0.483, 10.28], [5.431, 9.506, 4.491], [2.82, 6.772, 0.255], [8.583, 10.207, 9.444], [4.774, 5.643, 6.973], [11.175, 2.918, 11.365], [5.269, 6.766, 9.549], [8.102, 8.835, 4.685], [11.316, 3.46, 5.312], [0.868, 3.613, 9.012], [6.072, 6.99, 5.014], [0.421, 5.586, 0.805], [10.165, 4.539, 3.404], [9.335, 8.486, 7.461], [2.524, 10.517, 10.125], [6.94, 0.586, 4.309], [2.802, 3.735, 4.721], [5.442, 2.186, 0.598]], "Si": [[1.753, 0.345, 9.43], [10.912, 3.565, 9.883], [9.212, 1.646, 8.04]], "Ta": [[8.764, 1.005, 3.632], [0.214, 3.092, 3.352], [4.874, 9.112, 2.628], [6.513, 8.725, 5.812], [2.285, 5.369, 1.331], [10.954, 1.108, 0.499], [2.057, 0.072, 2.853], [8.976, 6.637, 8.084], [8.988, 8.84, 3.006]], "Te": [[8.412, 5.096, 2.797], [0.851, 6.048, 7.035], [3.062, 2.138, 5.614], [7.181, 8.848, 0.347], [5.48, 1.534, 3.549], [2.277, 8.673, 11.016], [10.161, 9.222, 9.007], [10.229, 6.273, 0.158], [6.791, 10.825, 8.734], [5.468, 2.63, 7.824], [6.303, 5.574, 10.488], [6.407, 5.373, 5.942], [0.855, 8.606, 4.836], [3.835, 5.688, 3.917], [4.543, 0.507, 0.435], [0.168, 0.198, 6.263], [7.449, 1.838, 0.192]]}}, "run_times": ["melt and quench on the learned potential PET-MAD-S 1.6 (with VASP's single points, to correct its pressure), 6 runs (98 to 102 atoms): 7,833 to 10,897 s each on 4 vCPUs (AMD EPYC).", "r²SCAN+rVV10 relaxation in VASP, 6 runs (98 to 102 atoms): 299 to 1,505 s each on 16 vCPUs (AMD EPYC, Intel Xeon).", "r²SCAN response to a field in VASP, 4 runs (98 to 102 atoms): 2,024 to 2,932 s each on 16 vCPUs (AMD EPYC).", "r²SCAN+rVV10 force constants in VASP, 4 runs (98 to 102 atoms): 632 to 853 s each on 16 vCPUs (AMD EPYC).", "r²SCAN+rVV10 elastic constants in VASP, 6 runs (98 to 102 atoms): 853 to 1,221 s each on 16 vCPUs (AMD EPYC, Intel Xeon).", "HSE06 levels in VASP, 4 runs (98 to 102 atoms): 233 to 356 s each on 16 vCPUs (AMD EPYC).", "r²SCAN optical spectrum in VASP, 4 runs (98 to 102 atoms): 849 to 983 s each on 16 vCPUs (AMD EPYC)."]}